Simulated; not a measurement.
{"formula": "V4CrAl3", "space_group": "Pmmn", "property": "magnetic ground state among collinear orders", "method": {"name": "r²SCAN", "program": "dft", "known_error": "On metals of V to Ni other than oxides and halides in our tests, it told rightly whether a magnet has a net moment or is an antiferromagnet in 82 of 96, made strong magnets' net moments 14% too large on average, and gave moments to 13 of 22 that have no magnetic order. Its competing phases and elements may have used any of our builds. Put on one zero, their energies agreed within 0.13 meV per atom in nine of ten, but about one magnetic run in fifty ended in another state."}, "notes": ["The moments are spins alone, and a site's is that within a sphere whose radius is about 0.4 of its atom's shortest bond.", "A label such as V1 counts that element's sites, in the structure's order.", "r²SCAN puts the magnetic metals Cr, Fe and Co too low in energy beside many of their compounds, so one that has been made can seem unstable, most of all where that element is among its competing phases.", "Plain r²SCAN's moments in the antiferromagnetic metals that we tested were about right where the measured ones are large, but 1 to 2 μB too high where those are about 2 μB or less. Plain r²SCAN also gives moments, small or large, to many metals that have no magnetic order."], "caution": "Some of these results are doubtful; see the notes after them.", "structure": {"origin_choice": 2, "cell": {"a": 4.429, "b": 8.839, "c": 5.845}, "sites": [["V", "2a", 0.25, 0.25, 0.118], ["V", "2b", 0.25, 0.75, 0.1103], ["V", "4e", 0.25, 0.0086, 0.8931], ["Cr", "2a", 0.25, 0.25, 0.6252], ["Al", "2b", 0.25, 0.75, 0.6365], ["Al", "4e", 0.25, -0.0014, 0.3655]], "relaxed_in": "r²SCAN", "starting_structure": "a calculated one from the Alexandria database"}, "values": {"magnetic_order": "antiferromagnetic", "kind_of_order_is_decided_in_this_method": true, "net_moment_μB_per_formula_unit": 0.0, "site_moments_μB": {"V1": [1.27, -1.27], "V2": [1.21, -1.21], "V3": [1.13, -1.13], "Cr": [2.64, -2.64], "Al1": [0.03, -0.03], "Al2": [0.06, -0.06]}, "list_of_orders": [{"order": "the ground state's order (spins opposed in all of the V1–V3 pairs at 2.51 Å, all of the V3–V3 pairs at 2.55 Å, all of the Cr–V3 pairs at 2.65 Å and all of the Cr–V2 pairs at 2.70 Å)", "energy_meV_per_magnetic_atom": -58}, {"order": "spins opposed in all of the V3–V3 pairs at 2.55 Å, all of the Cr–V3 pairs at 2.65 Å and all of the Cr–V2 pairs at 2.70 Å (1.1 μB on only 3/4 of the V)", "energy_meV_per_magnetic_atom": -23}, {"order": "spins opposed in none of the V1–V3 pairs at 2.51 Å, none of the V3–V3 pairs at 2.55 Å, all of the Cr–V3 pairs at 2.65 Å and all of the Cr–V2 pairs at 2.70 Å (0.6 to 1.1 μB on V)", "energy_meV_per_magnetic_atom": -3.1}, {"order": "spins opposed in all of the Cr–V2 pairs at 2.70 Å (1.2 μB on only half of the V)", "energy_meV_per_magnetic_atom": 0}]}, "ground_state": {"method": "r²SCAN", "program": "dft", "energy_above_hull_meV_per_atom": 119}, "notes_on_the_results": {"notes": ["By their coarse meshes of k-points, the list's energies can be several meV off.", "Spins are opposed in all of the V1–V3 pairs at 2.51 Å and in all of the V3–V3 pairs at 2.55 Å.", "This is the lowest state found from 98 collinear starts. The list's distances and energies, per V or Cr atom, are from rougher runs with fewer k-points, on one structure close to the final one. With the two compared states relaxed and with the full k-points, this state lies 57 meV per V or Cr atom below the state that parallel spins led to. Some spins of a parallel start turned over by themselves, so there is no relaxed parallel state to compare with."]}}